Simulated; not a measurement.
{"formula": "MgGaGe", "space_group": "R-3m", "property": "Bader charges", "method": {"name": "r²SCAN, with Bader's analysis of the density", "program": "our DFT code", "known_error": "In our tests on over 100 crystals, our DFT code's and VASP's mean charges of an element differed by 0.01 e in the median, and by about 0.3 e at most, in perchlorates, where our DFT code's match a calculation with all the electrons."}, "notes": ["A Bader charge is not an oxidation state: in a salt it's usually smaller, and in an alloy it also counts how the atoms share the space.", "Our own script averages the atoms' charges, and gives any maximum of the density on a bond between two like atoms of a non-metal or metalloid to those atoms.", "Electrons between the atoms, as in an electride, count as an atom's unless the density has a maximum there."], "values": {"mean_charges_e": {"Mg": 1.54, "Ga": -0.04, "Ge": -1.5}, "mean_basin_volumes_Å3": {"Mg": 7.5, "Ga": 22.7, "Ge": 32.6}}, "structure": {"cell": {"a": 4.686, "c": 19.811}, "sites": [["Mg", "6c", 0, 0, 0.1153], ["Ga", "6c", 0, 0, 0.3811], ["Ge", "6c", 0, 0, 0.2529]], "relaxed_in": "r²SCAN", "starting_structure": "a calculated one from the Alexandria database"}, "ground_state": {"method": "r²SCAN", "program": "our DFT code", "energy_above_hull_meV_per_atom": 127, "magnetic_order": "none"}, "run_times": {"this_property": ["Our DFT code, r²SCAN single point with Bader charges (6 atoms, 864 k-points): 22 s on 4 vCPUs (Intel Xeon)."]}}